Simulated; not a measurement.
{"formula": "Ba2PdIn7", "space_group": "P-4m2", "property": "relaxed structure and formation energy", "method": {"name": "r²SCAN", "program": "dft", "known_error": "On alloys and other crystals with few anions or none in our tests, it missed measured formation enthalpies by 0.05 eV per atom and volumes by 1.5% on average. Its competing phases and elements may have used any of our builds. Put on one zero, their energies agreed within 0.13 meV per atom in nine of ten, but about one magnetic run in fifty ended in another state."}, "notes": ["A learned potential took the relaxation's first steps, and DFT finished it. No distortion of lower symmetry was looked for, except any that an order of spins or orbitals brings, so the crystal may be unstable against one.", "The hull is built from a list of measured and predicted phases of these elements, in the same method. Most of those were relaxed by a learned potential and then loosely by DFT, which in a few left the potential's cell as it was.", "In our tests the cohesive energies of 22 transition metals missed by 0.4 eV per atom on average, and a compound carries its elements' errors in proportion.", "The states at the Fermi level are averaged over about 0.1 eV.", "A label such as In1 counts that element's sites, in the structure's order.", "The formation energy is relative to bcc Ba, fcc Pd (ferromagnetic in r²SCAN, unlike the real metal; the moments lower that metal by about 10 meV per Pd atom) and tetragonal In.", "Our list of phases has no other structure of this formula, so none was compared."], "values": {"formation_energy_eV_per_atom": -0.527, "energy_above_hull_meV_per_atom": 50, "cohesive_energy_eV_per_atom": 3.02, "band_gap_eV": 0.0, "states_at_fermi_level_per_eV_per_atom": 0.45, "unenhanced_sommerfeld_coefficient_mJ_per_K2_per_mol_of_atoms": 1.05, "density_g_per_cm3": 6.85, "volume_Å3_per_atom": 28.72, "magnetic_order": "none", "dimensions_of_bonding": 3, "is_polar": false, "nearest_neighbours_Å": {"In–In": 2.82, "Pd–In": 2.82, "Ba–In": 3.74}, "neighbours": {"Ba": "14 In at 3.74 to 3.95 Å and 2 Pd at 3.78 Å", "Pd": "8 In (4 at 2.82 and 4 at 3.47 Å) and 4 Ba at 3.78 Å", "In1": "4 In at 2.82 Å, 4 Pd at 3.47 Å and 4 Ba at 3.78 Å", "In2 and In3": "8 In (4 at 2.98 and 4 at 3.47 Å) and 4 Ba at 3.95 Å [distorted cuboctahedron]", "In4": "5 In (1 at 2.88 and 4 at 2.98 Å) and 4 Ba at 3.74 Å", "In5": "2 Pd at 2.82 Å, 3 In (2 at 2.82 and 1 at 2.88 Å) and 4 Ba at 3.77 Å"}, "lowest_mixture_of_other_formulas": [{"formula": "BaIn2", "space_group": "Imma", "share_of_atoms": 0.375, "formation_energy_eV_per_atom": -0.655, "structure_is_from": "the Materials Project"}, {"formula": "BaIn4", "space_group": "I4/mmm", "share_of_atoms": 0.375, "formation_energy_eV_per_atom": -0.513, "structure_is_from": "the Materials Project"}, {"formula": "Pd2In3", "space_group": "P-3m1", "share_of_atoms": 0.25, "formation_energy_eV_per_atom": -0.556, "structure_is_from": "the Materials Project"}], "energy_above_that_mixture_meV_per_atom": 50}, "structure": {"cell": {"a": 4.908, "c": 11.923}, "sites": [["Ba", "2g", 0, 0.5, 0.2409], ["Pd", "1a", 0, 0, 0], ["In", "1b", 0.5, 0.5, 0], ["In", "1c", 0.5, 0.5, 0.5], ["In", "1d", 0, 0, 0.5], ["In", "2g", 0, 0.5, 0.6415], ["In", "2g", 0, 0.5, 0.8832]], "relaxed_in": "r²SCAN", "before_relaxation": {"source": "a calculated one from the Alexandria database", "space_group": "P-4m2", "cell": {"a": 4.942, "c": 12.053}, "sites": [["Ba", "2g", 0, 0.5, 0.2395], ["Pd", "1a", 0, 0, 0], ["In", "1b", 0.5, 0.5, 0], ["In", "1c", 0.5, 0.5, 0.5], ["In", "1d", 0, 0, 0.5], ["In", "2g", 0, 0.5, 0.6425], ["In", "2g", 0, 0.5, 0.8823]]}}, "notes_on_the_results": {"notes": ["No moments survive from a start with parallel spins."]}, "run_times": {"relaxation_and_ground_state": ["The learned potential PET-MAD, first guess at the structure, which DFT may not use (10 atoms): 12 s on 4 vCPUs (AMD EPYC).", "r²SCAN single point, 4 runs (10 atoms): from 12 s (100 k-points, light settings) to 22 s (294 k-points) on 4 vCPUs (AMD EPYC), summing to 69 s.", "r²SCAN relaxation (10 atoms, 128 k-points, 5 steps): 12 s on 16 vCPUs (AMD EPYC).", "r²SCAN single point with band energies (10 atoms, 192 k-points, bands at 102 k-points): 14 s on 16 vCPUs (AMD EPYC).", "Together these used 12 vCPU-minutes."]}}